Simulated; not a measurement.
{"formula": "TbZn", "space_group": "Pm-3m", "property": "plasma frequency and Fermi velocity", "method": {"name": "r²SCAN", "program": "Our DFT code and BoltzTraP2 26.3.1", "known_error": "In our tests on 28 metals, its plasma frequencies missed the measured ones by 13% in the median and were mostly too high, most of all in the magnets Fe and FeSn, at 1.7 and 2.6 times the measured."}, "notes": ["BoltzTraP2 interpolated the bands from 168 irreducible k-points. The sums over the Fermi surface are at 300 K, without spin–orbit coupling. The plasma frequency is Drude's, unscreened. All electrons are taken to have one mean free path λ, which isn't calculated. Correlations that make electrons heavier are left out.", "These are the figures of the magnetic order that is given, and can change much with that order.", "The remaining notes are on the crystal's structure and ground state.", "Tb is calculated as trivalent, with its 4f electrons held in the core, so their moment and levels are left out. Its PAW file is pslibrary's, regenerated with an added f projector that was set by agreement with VASP."], "caution": "The crystal's structure or ground state is in some doubt; see the notes after the results.", "structure": {"cell": {"a": 3.561}, "sites": [["Tb", "1a", 0, 0, 0], ["Zn", "1b", 0.5, 0.5, 0.5]], "relaxed_in": "r²SCAN", "starting_structure": "a measured one from the Crystallography Open Database"}, "values": {"plasma_frequency_eV": 4.2, "rms_fermi_velocity_1e5_m_per_s": 4.04, "resistivity_times_mean_free_path_1e-16_ohm_m2": 12.4, "spin_polarisation_of_current_percent": -7}, "ground_state": {"method": "r²SCAN", "program": "our DFT code", "energy_above_hull_meV_per_atom": 0, "magnetic_order_without_4f_moments": "ferromagnetic", "kind_of_order_is_decided_in_this_method": false}, "notes_on_the_results": {"notes": ["The mean plasma frequency is 2.87 eV for the majority spin and 3.07 eV for the minority spin, which add in squares. In these sums the two spins have 0.50 and 0.43 states per eV and atom, with root-mean-square velocities of 3.76 and 4.34 × 10⁵ m/s. With one relaxation time, the current's spin polarisation is 7%, in favour of the minority spin.", "The remaining notes are on the crystal's structure and ground state.", "The magnetic order is undecided, since the lowest states are too close to rank with confidence. DFT often gives a metal weak moments, outside its 4f shells, that the real one lacks, so this one's may not be real."]}, "run_times": {"this_property": ["Our DFT code, r²SCAN single point with band energies, 3 runs (2 atoms, 4,394 k-points, spin-polarised): from 10 s (bands at 70 k-points) to 13 s (bands at 320 k-points) on 4 vCPUs (AMD EPYC), summing to 34 s.", "BoltzTraP2, band interpolation and Boltzmann transport, 2 runs (2 atoms, 6 bands): 10 s (168 irreducible k-points) and 11 s (70 irreducible k-points) on 4 vCPUs (Intel Xeon).", "Together these used 3.7 vCPU-minutes."]}}